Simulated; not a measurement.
{"material": "P6/mmm YGa₂(10-11) on Pm-3m HfRu(110)", "family": "joints between two conductors", "design": {"substrate": "HfRu", "film": "YGa2", "fit": 1}, "method": "One abrupt interface between two stoichiometric slabs in vacuum, at 0 K, with the film strained to the substrate. Indices are on the axes of each space group's standard setting. Each crystal was relaxed beforehand in r²SCAN+rVV10 in VASP. The learned potential PET-MAD ranked its faces and endings, and with D3 chose the arrangement, and but for magnetic metals and some other magnets set the film's thinning and inner displacements and each slab's far face, which DFT holds as they are. r²SCAN+rVV10 in our DFT code (PAW, 480 eV, dipole correction) relaxed up to 6 Å on each side of the interface, and the same atoms of each slab alone, for up to three pairs of endings. The values are those of the pair with the highest work of separation less the cost of its two cuts, which is the potential's less what the bare slabs gain in DFT.", "check_against_measurements": {"summary": "The works were compared with published values for 30 pairs. The 6 pairs of solid elements, whose values rest on estimated surface energies, were 0.27 J/m² off (root mean square), but the 24 of a metal on a carbide, nitride or boride, mostly measured as liquid drops and then raised by 28% (the median by which the solid metals' calculated surface energies exceed their liquids' measured surface tensions), were 1.3 J/m² too high on average, and their differences hardly beat predicting none (1.15 against 1.26 J/m²). The work functions of 41 faces, nearly all of elements, were 0.31 eV off, and 0.11 eV too low on average. Works between other compounds, and the distance, are unchecked. About a fifth of the library was added after this comparison: most of its magnets, ordered alloys and semimetals, every crystal of over 24 atoms, and those with Pr, Nd or a noble gas.", "properties": {"work of separation": {"bar": "missed, with an error in a change of 1.18 J/m², against a bar of 0.45 and 1.44 for predicting no change", "least_change_taken_as_resolved": "1.45 J/m²"}, "contact potential": {"bar": "missed, with an error in a change of 0.41 eV, against a bar of 0.30 and 0.82 for predicting no change", "least_change_taken_as_resolved": "0.45 eV"}}}, "warnings": ["Nothing tests how far the two crystals would react in time, or whether this interface could be grown. Other faces, endings or oxygen contents can give very different values."], "substrate": {"formula": "HfRu", "space_group": "Pm-3m", "lattice_lengths_A": [3.219, 3.219, 3.219], "face": "(110)", "cells_in_the_ending": 1, "outer_planes_before_relaxing": "HfRu, HfRu at 2.3 Å", "on_the_relaxed_bare_face": "each element's outermost atom lies at a depth of 0.0 Å for Hf and 0.2 Å for Ru", "bare_work_function_eV": 4.47}, "film": {"formula": "YGa2", "space_group": "P6/mmm", "lattice_lengths_A": [4.164, 4.164, 4.111], "face": "(10-11)", "cells_in_the_ending": 1, "outer_planes_before_relaxing": "Ga, Y at 0.5 Å, Ga at 0.9 Å, Ga at 2.7 Å", "on_the_relaxed_bare_face": "each element's outermost atom lies at a depth of 0.0 Å for Ga and 0.4 Å for Y", "note": "The lattice lengths are the unstrained crystal's, and the bare levels the strained film's.", "bare_work_function_eV": 4.16}, "fit": "4 cells of YGa₂(10-11) on 6 of HfRu(110), with [11-2-3] along [1-11], in 87.9 Å² and 132 atoms; the film is strained by +1.3% and −4.7% in the plane and +1.0% along its normal", "values": {"work_of_separation_J_per_m2": 3.05, "shortest_distance_across_A": 2.54, "contact_potential_eV": -0.31}, "standard_errors": {}, "definitions": {"work_of_separation_J_per_m2": "The energy to part the interface into two relaxed slabs, with the film still strained.", "shortest_distance_across_A": "The shortest distance between an atom of the substrate and one of the film.", "contact_potential_eV": "The film's work function less the substrate's, on the bare faces that join."}, "search": ["the learned potential PET-MAD, with D3's dispersion, relaxed 32 placings, and has a work of separation of 3.21 J/m² for this one", "HfRu ends, before relaxing and in one cell of its face, in HfRu, HfRu at 2.3 Å", "YGa₂ ends, before relaxing and in one cell of its face, in Ga, Y at 0.5 Å, Ga at 0.9 Å, Ga at 2.7 Å"], "other_endings": [], "bonding": "shortest distance across 2.54 Å (Ga–Ru, the film's atom first); contacts within 1.17 times their covalent radii and 0.7 Å of both atoms' shortest: Ga–Ru 10.2 per nm² at 2.54–2.98 Å, Ga–Hf 14.8 per nm² at 2.72–3.29 Å, Y–Ru 4.5 per nm² at 2.98–3.33 Å, Y–Hf 5.7 per nm² at 3.13–3.49 Å", "structure": {"cell_A": [[3.219, 4.553, 0.0], [-12.878, 9.106, 0.0], [0.0, 0.0, 38.4]], "symbols": "Hf Ru Hf Ru Hf Ru Hf Ru Hf Ru Hf Ru Hf Ru Hf Ru Hf Ru Hf Ru Hf Ru Hf Ru Hf Ru Hf Ru Hf Ru Hf Ru Hf Ru Hf Ru Hf Ru Hf Ru Hf Ru Hf Ru Hf Ru Hf Ru Hf Ru Hf Ru Hf Ru Hf Ru Hf Ru Hf Ru Hf Ru Hf Ru Hf Ru Hf Ru Hf Ru Hf Ru Ga Y Ga Ga Y Ga Ga Y Ga Ga Y Ga Ga Y Ga Ga Y Ga Ga Y Ga Ga Y Ga Ga Y Ga Ga Y Ga Ga Y Ga Ga Y Ga Ga Y Ga Ga Y Ga Ga Y Ga Ga Y Ga Ga Y Ga Ga Y Ga Ga Y Ga Ga Y Ga", "substrate_atoms": 72, "positions_from_the_learned_potential_A": [[-9.65, 11.38, 6.56], [-8.04, 9.1, 6.78], [-9.65, 9.1, 8.85], [-8.05, 11.38, 8.9], [-9.66, 11.38, 11.18], [-8.05, 9.11, 11.18], [-9.66, 9.11, 13.46], [-8.04, 11.39, 13.46], [-9.65, 11.4, 15.76], [-8.04, 9.14, 15.76], [-9.56, 9.14, 18.12], [-8.03, 11.46, 18.08], [-6.43, 6.83, 6.56], [-4.82, 4.55, 6.78], [-6.44, 4.55, 8.85], [-4.83, 6.83, 8.9], [-6.44, 6.83, 11.18], [-4.83, 4.55, 11.18], [-3.22, 9.1, 13.46], [-4.83, 6.82, 13.46], [-6.43, 6.83, 15.75], [-4.84, 4.55, 15.77], [-3.27, 9.08, 17.99], [-4.86, 6.84, 18.07], [-9.65, 6.83, 6.56], [-4.82, 9.1, 6.78], [-6.44, 9.1, 8.85], [-8.05, 6.83, 8.9], [-6.44, 11.38, 11.18], [-4.83, 9.11, 11.18], [-6.44, 9.11, 13.45], [-8.05, 6.83, 13.47], [-9.66, 6.87, 15.77], [-4.84, 9.1, 15.74], [-6.41, 9.13, 17.99], [-8.04, 6.87, 17.93], [-3.21, 6.83, 6.56], [-1.6, 4.55, 6.78], [-3.22, 4.55, 8.85], [-1.61, 6.83, 8.9], [-3.22, 6.83, 11.18], [-1.61, 4.55, 11.18], [-3.23, 4.55, 13.45], [-1.62, 6.83, 13.47], [-3.23, 6.79, 15.79], [-1.63, 4.54, 15.74], [-3.3, 4.48, 18.16], [-1.64, 6.78, 17.94], [0.01, 2.28, 6.56], [-11.26, 9.1, 6.78], [-12.87, 9.1, 8.85], [-11.27, 11.38, 8.9], [-0.0, 2.28, 11.18], [-11.27, 9.11, 11.18], [-12.87, 9.11, 13.45], [-11.27, 11.38, 13.46], [-0.01, 2.27, 15.72], [-11.25, 9.12, 15.75], [0.01, 0.07, 18.04], [-11.26, 11.39, 17.91], [-3.21, 2.28, 6.56], [1.62, 4.55, 6.78], [0.0, 4.55, 8.85], [-1.61, 2.27, 8.9], [-3.22, 2.28, 11.18], [1.61, 4.55, 11.18], [-0.0, 4.56, 13.44], [-1.62, 2.28, 13.46], [-3.23, 2.29, 15.76], [1.62, 4.56, 15.72], [-0.03, 4.55, 17.93], [-1.6, 2.25, 18.01], [-3.4, 4.57, 31.84], [-2.67, 7.78, 31.41], [-5.16, 6.15, 31.07], [-0.78, 6.63, 29.22], [-3.29, 5.04, 28.69], [-2.6, 7.95, 28.26], [-5.46, 4.96, 26.47], [-0.74, 6.75, 26.02], [-3.26, 5.13, 25.57], [-2.94, 6.68, 23.77], [-5.46, 5.06, 23.31], [-0.7, 6.84, 22.94], [-3.58, 3.86, 21.17], [1.07, 5.49, 20.78], [-5.27, 5.38, 20.28], [-7.42, 5.71, 31.84], [-6.69, 8.91, 31.41], [-9.18, 7.29, 31.07], [-4.81, 7.76, 29.22], [-7.31, 6.18, 28.69], [-6.62, 9.09, 28.26], [-6.26, 10.66, 26.47], [-4.76, 7.89, 26.02], [-7.28, 6.26, 25.57], [-6.93, 7.77, 23.74], [-6.24, 10.73, 23.17], [-4.72, 8.06, 22.82], [-4.52, 9.35, 20.62], [-2.8, 6.79, 20.6], [-6.24, 11.19, 20.05], [-8.23, 11.4, 31.84], [-10.71, 10.05, 31.41], [-9.99, 12.98, 31.07], [-8.83, 8.9, 29.22], [-8.12, 11.87, 28.69], [-10.65, 10.23, 28.26], [-10.29, 11.79, 26.47], [-8.78, 9.03, 26.02], [-8.09, 11.96, 25.57], [-11.0, 8.98, 23.78], [-10.2, 11.9, 23.26], [-8.73, 9.19, 22.92], [-8.41, 10.32, 20.74], [-6.94, 7.69, 20.73], [-10.13, 11.93, 20.12], [0.62, 3.43, 31.84], [-1.86, 2.08, 31.41], [-1.13, 5.01, 31.07], [0.02, 0.93, 29.22], [0.74, 3.9, 28.69], [-1.79, 2.26, 28.26], [-1.44, 3.83, 26.47], [0.07, 1.06, 26.02], [0.77, 3.99, 25.57], [1.17, 5.5, 23.75], [-1.41, 3.92, 23.35], [0.14, 1.4, 22.75], [0.27, 2.28, 20.08], [-11.07, 8.94, 20.88], [-1.41, 4.07, 20.24]], "relaxed_positions_A": [[-9.65, 11.38, 6.56], [-8.04, 9.1, 6.78], [-9.65, 9.1, 8.85], [-8.05, 11.38, 8.9], [-9.66, 11.38, 11.18], [-8.05, 9.11, 11.18], [-9.65, 9.11, 13.46], [-8.04, 11.39, 13.46], [-9.63, 11.39, 15.76], [-8.04, 9.13, 15.75], [-9.56, 9.14, 18.11], [-8.03, 11.48, 18.07], [-6.43, 6.83, 6.56], [-4.82, 4.55, 6.78], [-6.44, 4.55, 8.85], [-4.83, 6.83, 8.9], [-6.44, 6.83, 11.18], [-4.83, 4.55, 11.18], [-3.23, 9.09, 13.46], [-4.83, 6.82, 13.46], [-6.43, 6.82, 15.74], [-4.85, 4.52, 15.74], [-3.3, 9.04, 18.0], [-4.89, 6.8, 18.01], [-9.65, 6.83, 6.56], [-4.82, 9.1, 6.78], [-6.44, 9.1, 8.85], [-8.05, 6.83, 8.9], [-6.44, 11.38, 11.18], [-4.83, 9.11, 11.18], [-6.44, 9.11, 13.46], [-8.05, 6.83, 13.46], [-9.65, 6.85, 15.78], [-4.85, 9.09, 15.72], [-6.41, 9.12, 18.02], [-8.03, 6.85, 17.92], [-3.21, 6.83, 6.56], [-1.6, 4.55, 6.78], [-3.22, 4.55, 8.85], [-1.61, 6.83, 8.9], [-3.22, 6.83, 11.18], [-1.61, 4.55, 11.18], [-3.23, 4.55, 13.45], [-1.62, 6.82, 13.45], [-3.24, 6.78, 15.77], [-1.63, 4.53, 15.71], [-3.32, 4.47, 18.11], [-1.63, 6.76, 17.93], [0.01, 2.28, 6.56], [-11.26, 9.1, 6.78], [-12.87, 9.1, 8.85], [-11.27, 11.38, 8.9], [0.0, 2.28, 11.18], [-11.27, 9.11, 11.18], [-12.87, 9.1, 13.44], [-11.26, 11.38, 13.45], [-0.01, 2.27, 15.7], [-11.25, 9.12, 15.75], [0.02, 0.08, 18.03], [-11.25, 11.41, 17.91], [-3.21, 2.28, 6.56], [1.62, 4.55, 6.78], [0.0, 4.55, 8.85], [-1.61, 2.27, 8.9], [-3.22, 2.28, 11.18], [1.61, 4.55, 11.18], [-0.01, 4.55, 13.44], [-1.62, 2.27, 13.44], [-3.24, 2.28, 15.74], [1.62, 4.55, 15.7], [-0.0, 4.54, 17.9], [-1.6, 2.25, 17.95], [-3.38, 4.66, 31.88], [-2.65, 7.86, 31.46], [-5.14, 6.24, 31.12], [-0.76, 6.71, 29.27], [-3.27, 5.13, 28.74], [-2.58, 8.04, 28.3], [-5.44, 5.05, 26.52], [-0.72, 6.84, 26.06], [-3.24, 5.21, 25.61], [-2.93, 6.73, 23.79], [-5.44, 5.13, 23.32], [-0.7, 6.89, 22.93], [-3.59, 3.89, 21.16], [1.03, 5.53, 20.78], [-5.29, 5.41, 20.26], [-7.4, 5.79, 31.88], [-6.67, 9.0, 31.46], [-9.16, 7.38, 31.12], [-4.79, 7.85, 29.27], [-7.29, 6.27, 28.74], [-6.6, 9.18, 28.3], [-6.24, 10.74, 26.52], [-4.74, 7.98, 26.06], [-7.26, 6.35, 25.61], [-6.92, 7.87, 23.8], [-6.22, 10.8, 23.22], [-4.71, 8.1, 22.83], [-4.49, 9.43, 20.67], [-2.85, 6.82, 20.65], [-6.22, 11.21, 20.06], [-8.21, 11.49, 31.88], [-10.69, 10.14, 31.46], [-9.97, 13.07, 31.12], [-8.81, 8.99, 29.27], [-8.1, 11.96, 28.74], [-10.63, 10.32, 28.3], [-10.27, 11.88, 26.52], [-8.76, 9.12, 26.06], [-8.07, 12.04, 25.61], [-10.98, 9.04, 23.8], [-10.2, 11.95, 23.31], [-8.72, 9.21, 22.9], [-8.41, 10.33, 20.69], [-6.91, 7.75, 20.79], [-10.13, 11.97, 20.13], [0.64, 3.52, 31.88], [-1.84, 2.17, 31.46], [-1.11, 5.1, 31.12], [0.04, 1.02, 29.27], [0.76, 3.99, 28.74], [-1.77, 2.35, 28.3], [-1.42, 3.91, 26.52], [0.09, 1.15, 26.06], [0.79, 4.08, 25.61], [1.18, 5.56, 23.76], [-1.41, 3.98, 23.37], [0.15, 1.43, 22.8], [0.24, 2.31, 20.05], [-11.07, 8.98, 20.88], [-1.44, 4.12, 20.18]], "largest_force_eV_per_A": 0.015}, "run_times": ["structure search with the learned potential PET-MAD and D3 (132 atoms): 162 s on 16 vCPUs (AMD EPYC).", "r²SCAN+rVV10 relaxation of a slab in our DFT code, 3 runs (60 to 132 atoms): 136 to 669 s each on 16 vCPUs (AMD EPYC, Intel Xeon).", "r²SCAN+rVV10 single point of a slab in our DFT code, 3 runs (60 to 132 atoms): 47 to 632 s each on 16 vCPUs (Intel Xeon)."]}